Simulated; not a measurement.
{"formula": "LaH2", "space_group": "Fm-3m", "property": "plasma frequency and Fermi velocity", "method": {"name": "r²SCAN", "program": "The DFT code and BoltzTraP2 26.3.1", "known_error": "In our tests on 28 metals, its plasma frequencies missed the measured ones by 13% in the median and were mostly too high, most of all in the magnets Fe and FeSn, at 1.7 and 2.6 times the measured."}, "notes": ["BoltzTraP2 interpolated the bands from 145 irreducible k-points. The sums over the Fermi surface are at 300 K, without spin–orbit coupling. The plasma frequency is Drude's, unscreened. All electrons are taken to have one mean free path λ, which isn't calculated. Correlations that make electrons heavier are left out."], "values": {"plasma_frequency_eV": 3.97, "rms_fermi_velocity_1e5_m_per_s": 5.47, "resistivity_times_mean_free_path_1e-16_ohm_m2": 17.3}, "measured": ["Measured on LaH2 (Fm-3m): plasma energy 3.88 eV (film, ellipsometry)."], "structure": {"cell": {"a": 5.666}, "sites": [["La", "4a", 0, 0, 0], ["H", "8c", 0.25, 0.25, 0.25]], "relaxed_in": "r²SCAN", "starting_structure": "a measured one from the Crystallography Open Database"}, "ground_state": {"method": "r²SCAN", "program": "dft", "energy_above_hull_meV_per_atom": 0, "magnetic_order": "none"}, "run_times": {"this_property": ["r²SCAN single point with band energies, 3 runs (3 atoms, 1,024 k-points): from 3 s (bands at 72 k-points) to 7 s (bands at 320 k-points) on 4 vCPUs (AMD EPYC), summing to 14 s.", "BoltzTraP2, band interpolation and Boltzmann transport, 2 runs (3 atoms, 1 band): 6 s (72 irreducible k-points) and 6 s (145 irreducible k-points) on 4 vCPUs (Intel Xeon).", "Together these used 1.7 vCPU-minutes."]}}